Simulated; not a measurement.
{"formula": "Y2Pd4InAl", "space_group": "P-3m1", "property": "optical response and colour of a metal", "method": {"name": "r²SCAN", "program": "dft", "known_error": "In our tests on 21 metals, its reflectance near 633 nm missed the measured one by 4 percentage points in the median, but by 19 to 28 in copper, TiN and AuAl₂, and in an earlier test by 38 in VN."}, "notes": ["The spectrum is that of independent particles, without local fields or spin–orbit coupling. The free electrons' damping isn't calculated, but taken as 0.1 eV. The transitions between bands are smeared by 0.1 eV, and their lifetimes, which would smooth peaks and dips, are left out.", "A reflectance is a flat surface's at normal incidence, and the colour is that of its mirror reflection in daylight. They and ε are means over polarisations. The film is free-standing and has that mean ε, and the sunlight is AM1.5G. The sphere is far smaller than the wavelength, and a value for a range is a mean over photon energy. The dip is the lowest clear local minimum from 390 to 750 nm, and its place is only rough.", "The lowest plasmon is taken as the first energy at which ε₁ rises through zero with an ε₂ under 2, or under 5 if that zero is sharp. The strongest peak of energy loss can lie far higher. Over 8 eV ε₁ often grazes zero, so the plasmon can be many eV wide, and another zero could have counted. Its energy hasn't been tested against measurement."], "values": {"unscreened_plasma_energy_of_free_electrons_eV": 5.11, "least_unscreened_plasma_energy_over_polarisations_eV": 4.02, "polarisation_of_plasmon_and_onset": "across c", "lowest_plasmon_eV": 12.21, "interband_onset_eV": null, "reflectance_percent": {"450 nm": 37, "550 nm": 44, "633 nm": 66, "650 nm": 68}, "permittivity_at_633_nm": {"ε1": -6.7, "ε2": 8.6}, "dip_in_reflectance": {"wavelength_nm": 500, "reflectance_percent": 34}, "interband_ε2": {"0.5 eV": 98, "0.75 eV": 32, "1 eV": 20, "1.25 eV": 13, "1.5 eV": 11, "2 eV": 7.7, "3 eV": 8.7, "5 eV": 7.1}, "plasmonic_quality_−ε1/ε2_at_633_nm": 0.78, "colour_CIELAB": {"L*": 74, "a*": 15, "b*": 13, "C*": 21}, "sunlight_absorbed_by_an_opaque_piece_percent": 36, "daylight_through_a_10_nm_film_percent": 51, "width_of_hyperbolic_range_eV": 0.0, "absorption_of_a_small_sphere_in_water_um2_per_um3": {"400 to 700 nm": 28, "700 to 1350 nm": 4.7}, "mean_interband_ε2_from_800_to_2500_nm": 28}, "structure": {"cell": {"a": 4.455, "c": 9.07}, "sites": [["Y", "2d", "1/3", "2/3", 0.2537], ["Pd", "2d", "1/3", "2/3", 0.5762], ["Pd", "2d", "1/3", "2/3", 0.9101], ["In", "1a", 0, 0, 0], ["Al", "1b", 0, 0, 0.5]], "relaxed_in": "r²SCAN", "starting_structure": "a calculated one from the Open Quantum Materials Database"}, "ground_state": {"method": "r²SCAN", "program": "dft", "energy_above_hull_meV_per_atom": 33, "magnetic_order": "none"}, "notes_on_the_results": {"notes": ["The free electrons' plasma energy is 5.11 eV (5.6 across c and 4.0 along c). The plasmon is given for light polarised across c, where the crystal conducts best. That polarisation's ε₁ first rises through zero at 2.42 eV, but with an ε₂ of 5.5 that is too damped to count as a plasmon. The lowest zero that is sharp, or has little loss, is the plasmon at 12.21 eV. By axis, the lowest plasmons are: none under 8 eV (a zero at 2.42 eV is too damped) across c and 5.48 eV (a zero at 1.29 eV is too damped) along c.", "Up to 8 eV, the mean ε₂ of the transitions between bands has local peaks of 9.8 at 3.4 eV and 5.1 at 7.4 eV. For light polarised across c, the ε₂ of the transitions between bands is already over 1 at 0.3 eV, the lowest energy that is looked at, so no onset is given. A clear window, in which it stays under 1 just above the plasmon, is looked for only where the plasmon lies under 5 eV.", "At 633 nm, by axis, ε is −7.3 + 4.8i across c and −5.5 + 16i along c. Depending on the polarisation, it reflects 71% across c and 58% along c, a contrast of 13 points.", "Between 0.5 and 5 eV, a small sphere of it in water absorbs with its most prominent peak at 2.18 eV, where its cross-section for each volume is 41 μm² per μm³ and ε is −3.2 + 4.7i for the polarisation that absorbs most. By 5 eV that cross-section has risen further, to 59. The sphere's plasmon needs ε₁ near −3.5 and a small ε₂.", "From 5.49 eV to 6.49 eV, ε₁ is negative for one polarisation and positive for another, and that is the widest of several such stretches. But to count as hyperbolic it has to be larger in size than ε₂ in both, and no such range is 0.05 eV wide. Within that stretch it comes nearest at 6.04 eV, where ε is −2.1 + 4.8i across c and 1.2 + 4.8i along c."]}, "run_times": {"this_property": ["r²SCAN single point with independent-particle optics (8 atoms, 450 k-points, 133 bands, k·p interpolation between the k-points): 95 s on 4 vCPUs (AMD EPYC)."]}}